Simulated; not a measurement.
{"formula": "Hf2PdSb3", "space_group": "P-4m2", "property": "optical response and colour of a metal", "method": {"name": "r²SCAN", "program": "dft", "known_error": "In our tests on 21 metals, its reflectance near 633 nm missed the measured one by 4 percentage points in the median, but by 19 to 28 in copper, TiN and AuAl₂, and in an earlier test by 38 in VN."}, "notes": ["The spectrum is that of independent particles, without local fields or spin–orbit coupling. The free electrons' damping isn't calculated, but taken as 0.1 eV. The transitions between bands are smeared by 0.1 eV, and their lifetimes, which would smooth peaks and dips, are left out.", "A reflectance is a flat surface's at normal incidence, and the colour is that of its mirror reflection in daylight. They and ε are means over polarisations. The film is free-standing and has that mean ε, and the sunlight is AM1.5G. The sphere is far smaller than the wavelength, and a value for a range is a mean over photon energy. The dip is the lowest clear local minimum from 390 to 750 nm, and its place is only rough.", "The lowest plasmon is taken as the first energy at which ε₁ rises through zero with an ε₂ under 2, or under 5 if that zero is sharp. The strongest peak of energy loss can lie far higher. Over 8 eV ε₁ often grazes zero, so the plasmon can be many eV wide, and another zero could have counted. Its energy hasn't been tested against measurement."], "values": {"unscreened_plasma_energy_of_free_electrons_eV": 4.03, "least_unscreened_plasma_energy_over_polarisations_eV": 1.75, "polarisation_of_plasmon_and_onset": "across c", "lowest_plasmon_eV": 16.96, "interband_onset_eV": null, "reflectance_percent": {"450 nm": 42, "550 nm": 46, "633 nm": 55, "650 nm": 57}, "permittivity_at_633_nm": {"ε1": -2.8, "ε2": 19}, "dip_in_reflectance": {"wavelength_nm": 420, "reflectance_percent": 41}, "interband_ε2": {"0.5 eV": 32, "0.75 eV": 34, "1 eV": 30, "1.25 eV": 20, "1.5 eV": 19, "2 eV": 17, "3 eV": 13, "5 eV": 13}, "plasmonic_quality_−ε1/ε2_at_633_nm": 0.15, "colour_CIELAB": {"L*": 75, "a*": 5, "b*": 6, "C*": 8}, "sunlight_absorbed_by_an_opaque_piece_percent": 45, "daylight_through_a_10_nm_film_percent": 30, "width_of_hyperbolic_range_eV": 0.02, "absorption_of_a_small_sphere_in_water_um2_per_um3": {"400 to 700 nm": 15, "700 to 1350 nm": 5.4}, "mean_interband_ε2_from_800_to_2500_nm": 27}, "structure": {"cell": {"a": 3.934, "c": 8.568}, "sites": [["Hf", "2g", 0, 0.5, 0.2622], ["Pd", "1a", 0, 0, 0], ["Sb", "1b", 0.5, 0.5, 0], ["Sb", "2g", 0, 0.5, 0.6209]], "relaxed_in": "r²SCAN", "starting_structure": "a calculated one from the Materials Project"}, "ground_state": {"method": "r²SCAN", "program": "dft", "energy_above_hull_meV_per_atom": 91, "magnetic_order": "none"}, "notes_on_the_results": {"notes": ["The free electrons' plasma energy is 4.03 eV (4.8 across c and 1.7 along c). The plasmon is given for light polarised across c, where the crystal conducts best. That polarisation's ε₁ first rises through zero at 1.49 eV, but with an ε₂ of 18 that is too damped to count as a plasmon. The lowest zero that is sharp, or has little loss, is the plasmon at 16.96 eV.", "Up to 8 eV, the mean ε₂ of the transitions between bands has local peaks of 30 at 1.7 eV and 17 at 3.6 eV. For light polarised across c, the ε₂ of the transitions between bands is already over 1 at 0.3 eV, the lowest energy that is looked at, so no onset is given. A clear window, in which it stays under 1 just above the plasmon, is looked for only where the plasmon lies under 5 eV.", "At 633 nm, by axis, ε is −1.4 + 16i across c and −5.6 + 25i along c. Depending on the polarisation, it reflects 51% across c and 62% along c, a contrast of 10 points by the unrounded values.", "The absorption of a small sphere of it in water has no strong, clear peak between 0.5 and 5 eV, but rises to 42 μm² per μm³ by 5 eV. The sphere's plasmon needs ε₁ near −3.5 and a small ε₂.", "From 0.3 eV, the lowest energy that is looked at, to 1.49 eV, ε₁ is negative for one polarisation and positive for another, and that is the widest of several such stretches. But to count as hyperbolic it has to be larger in size than ε₂ in both, and no such range is 0.05 eV wide. Within that stretch it comes nearest at 0.58 eV, where ε is −48 + 46i across c and 22 + 20i along c."]}, "run_times": {"this_property": ["r²SCAN single point with independent-particle optics (6 atoms, 432 k-points, 53 empty bands): 8.9 min on 4 vCPUs (AMD EPYC)."]}}